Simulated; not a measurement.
{"formula": "EuCu2Sn2", "space_group": "C2/m", "property": "Bader charges", "method": {"name": "r²SCAN, with Bader's analysis of the density", "program": "our DFT code", "known_error": "In our tests on over 100 crystals, our DFT code's and VASP's mean charges of an element differed by 0.01 e in the median, and by about 0.3 e at most, in perchlorates, where our DFT code's match a calculation with all the electrons."}, "notes": ["A Bader charge is not an oxidation state: in a salt it's usually smaller, and in an alloy it also counts how the atoms share the space.", "Our own script averages the atoms' charges, and gives any maximum of the density on a bond between two like atoms of a non-metal or metalloid to those atoms.", "Electrons between the atoms, as in an electride, count as an atom's unless the density has a maximum there.", "The values leave out spin–orbit coupling.", "The remaining notes are on the crystal's structure and ground state.", "r²SCAN puts Eu's filled 4f levels too high, which narrows the gap of a compound of divalent Eu or closes it, and its volume can be 5% too small.", "r²SCAN can choose the wrong magnetic order in a metal."], "caution": "The crystal's structure or ground state is in some doubt; see the notes after the results.", "structure": {"cell": {"a": 11.139, "b": 4.3, "c": 4.76, "beta": 109.25}, "sites": [["Eu", "2a", 0, 0, 0], ["Cu", "4i", 0.2567, 0, 0.8559], ["Sn", "4i", 0.3587, 0, 0.4302]], "relaxed_in": "r²SCAN", "starting_structure": "a calculated one from the Materials Project"}, "values": {"mean_charges_e": {"Eu": 1.35, "Cu": -0.4, "Sn": -0.28}, "mean_basin_volumes_Å3": {"Eu": 21.1, "Cu": 16.5, "Sn": 26.8}}, "ground_state": {"method": "r²SCAN", "program": "our DFT code", "energy_above_hull_meV_per_atom": 0, "magnetic_order": "antiferromagnetic"}, "notes_on_the_results": {"notes": ["The remaining notes are on the crystal's structure and ground state.", "Learned potentials relaxed some other structures of this formula and put them higher, and DFT didn't calculate them, so one may still be lower.", "Spin–orbit coupling takes the ground state's density of states at the Fermi level from 0.60 to 0.81 per eV per atom. So large a change may come from a sharp peak, and is then unreliable."]}, "run_times": {"this_property": ["Our DFT code, r²SCAN single point with Bader charges (10 atoms, 450 k-points, spin-polarised): 40 s on 16 vCPUs (AMD EPYC)."]}}